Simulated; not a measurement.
{"formula": "LaScNi2Si2", "space_group": "P-3m1", "property": "phonon-limited electrical resistivity", "method": {"name": "Harmonic phonons and their coupling to the electrons by linear response in r²SCAN, without spin–orbit coupling, and then the Boltzmann equation, whose result our own script scales to the converged plasma energy", "program": "dft", "known_error": "In our tests it gave 0.35 to 1.6 times the measured resistivities of 37 compounds, and typically 0.85 times."}, "notes": ["The mesh of phonons stands for a supercell 12 Å wide. The electrons' smearing of 0.4 eV, with which the phonons were calculated, can hide a weak charge-density wave. For the sums over the Fermi surface, the phonons and their coupling were interpolated onto a much denser mesh.", "The resistivity that is given without an axis is the inverse of the conductivity's mean over directions, the mean free path is a mean too, and the plasma energy a root mean square.", "The wire is a square one along the best of three directions at right angles, whose walls scatter every electron diffusely. Wires in other directions may differ: in our two tests on cubic metals, they gave up to 7% more in NiAl, and about twice as much in ReO₃.", "In our tests on 20 superconductors, λ in r²SCAN was typically 1.5 times the value inferred from experiment."], "caution": "Some of these results are doubtful; see the notes after them.", "structure": {"cell": {"a": 4.14, "c": 7.088}, "sites": [["La", "1a", 0, 0, 0], ["Sc", "1b", 0, 0, 0.5], ["Ni", "2d", "1/3", "2/3", 0.3271], ["Si", "2d", "1/3", "2/3", 0.7001]], "relaxed_in": "r²SCAN", "starting_structure": "a calculated one from the Alexandria database"}, "values": {"resistivity_300K_microohm_cm": 32, "resistivity_by_axis_300K_microohm_cm": {"a": 29, "c": 42}, "resistivity_rise_300K_percent_per_K": 0.36, "resistivity_77K_microohm_cm": 5.1, "resistivity_of_8nm_wire_along_best_of_three_axes_300K_microohm_cm": 45, "current_weighted_mean_free_path_300K_nm": 6.0, "drude_lifetime_300K_fs": 10, "electronic_thermal_conductivity_by_wiedemann_franz_300K_W_per_m_K": 23, "plasma_energy_eV": 3.8, "plasma_energy_by_axis_eV": {"a": 4.0, "c": 3.4}, "root_mean_square_fermi_speed_1e6_m_per_s": 0.49, "states_of_both_spins_at_fermi_level_per_eV_per_atom": 0.41, "electron_phonon_coupling_lambda": 0.39, "transport_electron_phonon_coupling": 0.42, "phonon_energy_below_which_half_of_the_transport_coupling_lies_meV": 14, "phonon_energy_below_which_half_of_the_resistivity_at_77K_lies_meV": 12}, "ground_state": {"method": "r²SCAN", "program": "dft", "energy_above_hull_meV_per_atom": 0, "magnetic_order": "none"}, "notes_on_the_results": {"notes": ["In μΩ cm, the resistivity is 1207 times the transport coupling, λ_tr, over the square of the plasma energy in eV, times 0.95 for how fully 300 K excites the phonons, and times 0.97 for the rest: the current favours the states that scatter least, and the bands change within kT of the Fermi level. The rise with temperature and the value at 77 K are by Ziman's formula, which at 77 K lay 10 to 80% above the full Boltzmann equation in our tests.", "The mean free path isn't scaled to the converged plasma energy, and its convergence with the mesh for the Fermi surface wasn't checked. With an eighth of the points on the mesh for the Fermi surface, the resistivity comes out within 1%, and the wire's differs by under 1%. The full mesh's density of states is within 3% of the converged one. The phonons' own mesh wasn't refined. At q = (0.5, 0, 0) and q = (0.5, 0, 0.5) in the reciprocal axes of the cell that is given, where a distortion would double the primitive cell, the phonons are merely interpolated, so an instability there could be missed."]}, "run_times": {"this_property": ["r²SCAN single point, 2 runs (6 atoms): 6 s (144 k-points) and 14 s (1,029 k-points) on 4 vCPUs (Intel Xeon).", "r²SCAN relaxation (6 atoms, 450 k-points, 2 steps): 17 s on 4 vCPUs (Intel Xeon).", "r²SCAN DFPT electron–phonon coupling with its ground state, Boltzmann resistivity and Eliashberg equations (6 atoms, 486 k-points, 18-point q-mesh, 9,216-point fine k- and q-mesh): 20 min on 60 vCPUs (Intel Xeon).", "Together these used 20 vCPU-hours."]}}